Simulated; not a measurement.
{"formula": "Ca2AlTiSi2O9F", "space_group": "P-1", "property": "effective masses", "method": {"name": "r²SCAN without spin–orbit coupling or phonons, as the bare bands' conductivity masses, averaged over each edge's carriers at 300 K", "program": "The DFT code and BoltzTraP2 26.3.1", "known_error": "We have no test on bands as narrow as its holes', whose masses depend strongly on the functional, and whose real carriers often hop as small polarons, while in our tests the electrons' masses of 12 semiconductors were 8% off HSE06's."}, "notes": ["A carrier's mass is the harmonic mean over directions.", "The distance to the next band is the least at one k-point, among the states within 0.1 eV of the edge.", "Values are capped at 50 mₑ. A heavier mass is only rough, and the interpolation's noise can make it far too light.", "Coordinates of k are in the reciprocal axes of the conventional cell.", "The remaining notes are on the crystal's structure and ground state.", "In a wide-gap oxide of Ti, V, Nb, Ta, Mo or W, the gap in r²SCAN is typically 0 to 15% below the measured edge of absorption, by our tests."], "values": {"electron_mass_mₑ": 2.2, "electron_masses_by_direction_mₑ": {"along b": 0.79, "at 9° from the normal to the bc plane": 7.7, "normal to the ab plane": "over 50"}, "electron_density_of_states_mass_mₑ": 4.3, "effective_density_of_conduction_states_at_300_K_per_cm3": 2.2e+20, "conduction_bottom_at": "Γ", "distance_to_the_next_conduction_band_eV": 0.04, "hole_mass_mₑ": 9.3, "hole_masses_by_direction_mₑ": {"at 6° from a": 5.5, "at 16° from b": 11, "at 9° from the normal to the ab plane": 19}, "hole_density_of_states_mass_mₑ": 11, "effective_density_of_valence_states_at_300_K_per_cm3": 9.2e+20, "valence_top_at": "near k = (0.12, −0.07, 0.14)", "distance_to_the_next_valence_band_eV": 0.01}, "structure": {"cell": {"a": 5.388, "b": 6.99, "c": 10.32, "alpha": 106.65, "beta": 94.03, "gamma": 104.35}, "sites": [["Ca", "2i", 0.0024, 0.0847, 0.3319], ["Ca", "2i", 0.4986, 0.5844, 0.8357], ["Al", "1a", 0, 0, 0], ["Al", "1c", 0, 0.5, 0], ["Ti", "1f", 0.5, 0, 0.5], ["Ti", "1h", 0.5, 0.5, 0.5], ["Si", "2i", 0.023, 0.5902, 0.3353], ["Si", "2i", 0.4725, 0.9066, 0.1526], ["O", "2i", 0.0589, 0.4063, 0.8188], ["O", "2i", 0.1277, 0.8264, 0.442], ["O", "2i", 0.2344, 0.4589, 0.3391], ["O", "2i", 0.2449, 0.5392, 0.628], ["O", "2i", 0.2509, 0.9773, 0.8835], ["O", "2i", 0.26, 0.0385, 0.1486], ["O", "2i", 0.3544, 0.6644, 0.0524], ["O", "2i", 0.3911, 0.2155, 0.4662], ["O", "2i", 0.4447, 0.0977, 0.6926], ["F", "2i", 0.0988, 0.2844, 0.0356]], "relaxed_in": "r²SCAN", "starting_structure": "a calculated one from the Materials Project"}, "ground_state": {"method": "r²SCAN", "program": "dft", "energy_above_hull_meV_per_atom": 3, "magnetic_order": "none"}, "notes_on_the_results": {"notes": ["Electrons, whose edge lies at Γ: 0.79 mₑ along b, 7.73 at 9° from the normal to the bc plane and 1400 normal to the ab plane, with a harmonic mean of 2.16. Their density-of-states mass, with all bands and valleys, is 4.27 mₑ. At the edge's own wavevector, the next band lies 0.15 eV higher. Among the states within 0.1 eV of the edge, that vertical distance falls to about 0.04 eV."]}, "run_times": {"this_property": ["r²SCAN single point with band energies, 6 runs (32 atoms, 30 k-points): from 8 s (bands at 1 k-point) to 37 s (bands at 320 k-points) on 16 vCPUs (AMD EPYC), summing to 2.5 min.", "BoltzTraP2, band interpolation and Boltzmann transport (32 atoms, 12 bands, 618 irreducible k-points): 13 s on 4 vCPUs (AMD EPYC).", "Together these used 42 vCPU-minutes."]}}